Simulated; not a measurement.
{"formula": "Fe5Si3", "space_group": "P6_3/mcm", "property": "shifts of the vibrations at Γ with pressure", "method": {"name": "harmonic modes at Γ, from force constants by displacements in r²SCAN, in cells with 2% less and more volume, with the shape and atoms relaxed, in the same magnetic order", "program": "The DFT code, with our own scripts for the modes and their slopes", "known_error": "In our only test on a metal, Sb, the slope was nearly twice the measured one, while in 14 insulators without moments, half of 62 measured slopes, all under 10 cm⁻¹ per GPa, were met within 0.4."}, "notes": ["A Grüneisen parameter is −d ln ν/d ln V, and a slope is that times the frequency over the bulk modulus, both at zero pressure and 0 K.", "A line whose frequency is imaginary or zero is given no shift.", "In our tests, two codes' Grüneisen parameters differed by up to 0.15 for lines above 170 cm⁻¹, and mostly by up to 0.4 for those from 90 to 150, and none under 90 was compared. For a line near 90 cm⁻¹ that pressure softens fast, they were −5.9 and −4.4.", "The magnetic order lowers the symmetry, and so splits some lines. Their means are given.", "A negative frequency is an imaginary one.", "The k-points can move a metal's low modes far: in our tests a denser mesh raised one by half in one metal, and made a large imaginary one real in another.", "The remaining notes are on the crystal's structure and ground state.", "r²SCAN puts the magnetic metals Cr, Fe and Co too low in energy beside many of their compounds, so one that has been made can seem unstable, most of all where that element is among its competing phases.", "r²SCAN can give a metal moments that are too large, or that the real one lacks, and can choose the wrong order."], "caution": "Some of these results are doubtful; see the notes after them.", "structure": {"cell": {"a": 6.72, "c": 4.671}, "sites": [["Fe", "4d", "1/3", "2/3", 0], ["Fe", "6g", 0.2343, 0, 0.25], ["Si", "6g", 0.6011, 0, 0.25]], "relaxed_in": "r²SCAN", "starting_structure": "a measured one from the Crystallography Open Database"}, "values": {"highest_mode_slope_cm-1_per_GPa": 4.7, "highest_mode_gruneisen_parameter": 1.8, "least_gruneisen_parameter_of_modes_from_50_cm-1": 1.1, "modes": [{"frequency_cm-1": -12, "symmetry": "B1u", "allowed_in": "neither Raman nor infrared", "gruneisen_parameter": null, "slope_cm-1_per_GPa": null, "kinetic_energy_and_motion": "Fe 84%, Si 16%"}, {"frequency_cm-1": 127, "symmetry": "E1g", "allowed_in": "Raman", "gruneisen_parameter": 3.1, "slope_cm-1_per_GPa": 2.2, "kinetic_energy_and_motion": "Fe 91%"}, {"frequency_cm-1": 147, "symmetry": "E2g", "allowed_in": "Raman", "gruneisen_parameter": 1.1, "slope_cm-1_per_GPa": 0.9, "kinetic_energy_and_motion": "Fe 99%"}, {"frequency_cm-1": 148, "symmetry": "E2u", "allowed_in": "neither Raman nor infrared", "gruneisen_parameter": 2.0, "slope_cm-1_per_GPa": 1.6, "kinetic_energy_and_motion": "Fe 83%, Si 17%"}, {"frequency_cm-1": 162, "symmetry": "A1g", "allowed_in": "Raman", "gruneisen_parameter": 3.1, "slope_cm-1_per_GPa": 2.7, "kinetic_energy_and_motion": "Fe 92%"}, {"frequency_cm-1": 163, "symmetry": "A2u", "allowed_in": "infrared", "gruneisen_parameter": 2.6, "slope_cm-1_per_GPa": 2.4, "kinetic_energy_and_motion": "Fe 92%"}, {"frequency_cm-1": 164, "symmetry": "E2g", "allowed_in": "Raman", "gruneisen_parameter": 1.5, "slope_cm-1_per_GPa": 1.3, "kinetic_energy_and_motion": "Fe 79%, Si 21%"}, {"frequency_cm-1": 164, "symmetry": "E1u", "allowed_in": "infrared", "gruneisen_parameter": 2.7, "slope_cm-1_per_GPa": 2.5, "kinetic_energy_and_motion": "Fe 91%"}, {"frequency_cm-1": 176, "symmetry": "B2g", "allowed_in": "neither Raman nor infrared", "gruneisen_parameter": 2.48, "slope_cm-1_per_GPa": 2.4, "kinetic_energy_and_motion": "Fe 92%"}, {"frequency_cm-1": 186, "symmetry": "B1g", "allowed_in": "neither Raman nor infrared", "gruneisen_parameter": 1.98, "slope_cm-1_per_GPa": 2.0, "kinetic_energy_and_motion": "Fe 100%"}, {"frequency_cm-1": 199, "symmetry": "A2g", "allowed_in": "neither Raman nor infrared", "gruneisen_parameter": 1.64, "slope_cm-1_per_GPa": 1.8, "kinetic_energy_and_motion": "Fe 84%, Si 16%"}, {"frequency_cm-1": 207, "symmetry": "E1g", "allowed_in": "Raman", "gruneisen_parameter": 1.6, "slope_cm-1_per_GPa": 1.8, "kinetic_energy_and_motion": "Fe 72%, Si 28%"}, {"frequency_cm-1": 214, "symmetry": "B2u", "allowed_in": "neither Raman nor infrared", "gruneisen_parameter": 1.83, "slope_cm-1_per_GPa": 2.1, "kinetic_energy_and_motion": "Fe 94%"}, {"frequency_cm-1": 216, "symmetry": "E1u", "allowed_in": "infrared", "gruneisen_parameter": 2.28, "slope_cm-1_per_GPa": 2.7, "kinetic_energy_and_motion": "Fe 81%, Si 19%"}, {"frequency_cm-1": 228, "symmetry": "E2u", "allowed_in": "neither Raman nor infrared", "gruneisen_parameter": 1.67, "slope_cm-1_per_GPa": 2.1, "kinetic_energy_and_motion": "Fe 87%"}, {"frequency_cm-1": 267, "symmetry": "E2g", "allowed_in": "Raman", "gruneisen_parameter": 1.54, "slope_cm-1_per_GPa": 2.3, "kinetic_energy_and_motion": "Fe 95%"}, {"frequency_cm-1": 282, "symmetry": "A2u", "allowed_in": "infrared", "gruneisen_parameter": 1.83, "slope_cm-1_per_GPa": 2.8, "kinetic_energy_and_motion": "Si 69%, Fe 31%; stretches Fe–Si"}, {"frequency_cm-1": 290, "symmetry": "E2u", "allowed_in": "neither Raman nor infrared", "gruneisen_parameter": 1.94, "slope_cm-1_per_GPa": 3.1, "kinetic_energy_and_motion": "Si 70%, Fe 30%; stretches Fe–Si"}, {"frequency_cm-1": 325, "symmetry": "B2g", "allowed_in": "neither Raman nor infrared", "gruneisen_parameter": 1.94, "slope_cm-1_per_GPa": 3.5, "kinetic_energy_and_motion": "Si 92%; stretches Fe–Si"}, {"frequency_cm-1": 330, "symmetry": "B1u", "allowed_in": "neither Raman nor infrared", "gruneisen_parameter": 1.31, "slope_cm-1_per_GPa": 2.4, "kinetic_energy_and_motion": "Si 63%, Fe 37%; stretches Fe–Si"}, {"frequency_cm-1": 332, "symmetry": "A2g", "allowed_in": "neither Raman nor infrared", "gruneisen_parameter": 1.45, "slope_cm-1_per_GPa": 2.6, "kinetic_energy_and_motion": "Fe 72%, Si 28%"}, {"frequency_cm-1": 337, "symmetry": "E1g", "allowed_in": "Raman", "gruneisen_parameter": 2.02, "slope_cm-1_per_GPa": 3.7, "kinetic_energy_and_motion": "Si 63%, Fe 37%; stretches Fe–Si"}, {"frequency_cm-1": 367, "symmetry": "A1g", "allowed_in": "Raman", "gruneisen_parameter": 1.51, "slope_cm-1_per_GPa": 3.0, "kinetic_energy_and_motion": "Si 92%; stretches Fe–Si"}, {"frequency_cm-1": 373, "symmetry": "E1u", "allowed_in": "infrared", "gruneisen_parameter": 2.05, "slope_cm-1_per_GPa": 4.2, "kinetic_energy_and_motion": "Si 72%, Fe 28%; stretches Fe–Si"}, {"frequency_cm-1": 397, "symmetry": "E2g", "allowed_in": "Raman", "gruneisen_parameter": 1.72, "slope_cm-1_per_GPa": 3.8, "kinetic_energy_and_motion": "Si 80%, Fe 20%; stretches Fe–Si"}, {"frequency_cm-1": 409, "symmetry": "B1u", "allowed_in": "neither Raman nor infrared", "gruneisen_parameter": 1.77, "slope_cm-1_per_GPa": 4.0, "kinetic_energy_and_motion": "Fe 79%, Si 21%"}, {"frequency_cm-1": 423, "symmetry": "E2g", "allowed_in": "Raman", "gruneisen_parameter": 1.67, "slope_cm-1_per_GPa": 3.9, "kinetic_energy_and_motion": "Si 93%; stretches Fe–Si"}, {"frequency_cm-1": 435, "symmetry": "B2u", "allowed_in": "neither Raman nor infrared", "gruneisen_parameter": 1.6, "slope_cm-1_per_GPa": 3.8, "kinetic_energy_and_motion": "Si 94%; stretches Fe–Si"}, {"frequency_cm-1": 446, "symmetry": "E1u", "allowed_in": "infrared", "gruneisen_parameter": 1.65, "slope_cm-1_per_GPa": 4.0, "kinetic_energy_and_motion": "Si 78%, Fe 22%; stretches Fe–Si"}, {"frequency_cm-1": 474, "symmetry": "A2g", "allowed_in": "neither Raman nor infrared", "gruneisen_parameter": 1.8, "slope_cm-1_per_GPa": 4.7, "kinetic_energy_and_motion": "Si 57%, Fe 43%; stretches Fe–Si"}], "bulk_modulus_GPa": 182, "percent_change_of_axes_for_1_percent_of_volume": {"a": 0.33, "c": 0.34}}, "measured": ["Measured: bulk modulus 215 GPa (hexagonal P6_3/mcm, 298 K, third-order Birch-Murnaghan fit, V0 fixed, ADXRD in DAC).", "Measured: bulk modulus 215 GPa (hexagonal P6_3/mcm, x-ray diffraction).", "Measured: bulk modulus 215 GPa (hexagonal P6_3/mcm, 298 K, third-order Birch-Murnaghan fit, high-pressure X-ray diffraction)."], "ground_state": {"method": "r²SCAN", "program": "dft", "energy_above_hull_meV_per_atom": 6, "magnetic_order": "antiferromagnetic"}, "notes_on_the_results": {"notes": ["In frozen waves, with the same functional and other k-points, the mode nearest to the one at 12i cm⁻¹ lies at 99, so that frequency is doubtful.", "If it's really a metal, free electrons largely hide the infrared lines.", "The lowest frequency is too near zero to tell whether the crystal would distort, since for such a vibration a real one under 40 cm⁻¹ can't be told from an imaginary one.", "Its harmonic spectrum, by frozen waves, has a mode of 164i cm⁻¹ at M, so the crystal may distort at 0 K, and all of this is for the undistorted structure. r²SCAN can invent an imaginary mode in a magnetic metal: in our test it gave a stable ferromagnet (hcp Co) a large one, in two programs.", "The remaining notes are on the crystal's structure and ground state.", "In its magnetic order, a distortion strains the crystal by up to 1.2% and shifts atoms by up to 0.09 Å, which is averaged out in the structure that is given."]}, "run_times": {"this_property": ["r²SCAN relaxation in a fixed cell, 6 runs (32 atoms, 240 k-points, spin-polarised): from 68 s (2 steps) to 2.3 min (5 steps) on 16 vCPUs (AMD EPYC), summing to 10 min.", "r²SCAN finite-difference Γ-point phonons with their ground state, 3 runs (32 atoms, 240 k-points, spin-polarised): 3.4 to 3.7 h each on 16 vCPUs (AMD EPYC), summing to 11 h.", "Together these used 175 vCPU-hours."]}}